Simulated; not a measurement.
{"formula": "ZrTa2N4", "space_group": "Cmcm", "property": "electric field gradients and quadrupole couplings", "method": {"name": "r²SCAN", "program": "dft", "known_error": "In our tests on 74 crystals, 83 quadrupole couplings of various elements lay typically 10% from the measured ones, and within 25% four times in five, though small ones can be far off."}, "notes": ["The gradients are for atoms at rest. Vzz is the tensor's principal value of largest size. A coupling is the size of eQVzz/h, for the isotope's tabulated quadrupole moment Q (Stone, IAEA, INDC(NDS)-0833, 2021). A site's number counts its element's sites in the structure's order.", "Spin–orbit coupling is left out, which can move the gradients at and beside Ta. In our tests it moved some heavy elements' by next to nothing, and Bi's in Bi₂Se₃ by over half."], "caution": "Some of these results are doubtful; see the notes after them.", "structure": {"cell": {"a": 3.027, "b": 10.075, "c": 10.265}, "sites": [["Zr", "4c", 0, 0.1244, 0.25], ["Ta", "8f", 0, 0.3717, 0.0717], ["N", "4a", 0, 0, 0], ["N", "4c", 0, 0.4628, 0.25], ["N", "8f", 0, 0.2738, 0.6183]], "relaxed_in": "r²SCAN", "starting_structure": "a calculated one from the Alexandria database"}, "values": {"sites": {"Zr": {"Vzz_1e21_V_per_m2": -15.8, "asymmetry": 0.94, "isotope": "91Zr", "quadrupole_coupling_size_MHz": 67.4, "highest_NQR_line_MHz": 18.0}, "Ta": {"Vzz_1e21_V_per_m2": -1.91, "asymmetry": 0.22, "isotope": "181Ta", "quadrupole_coupling_size_MHz": 146, "highest_NQR_line_MHz": 31.2}, "N1": {"Vzz_1e21_V_per_m2": 2.01, "asymmetry": 0.17, "Vzz_axis": "at 82° to its shortest bond (to Ta)", "isotope": "14N", "quadrupole_coupling_size_MHz": 0.994, "highest_NQR_line_MHz": 0.788}, "N2": {"Vzz_1e21_V_per_m2": -1.45, "asymmetry": 0.26, "Vzz_axis": "along c", "isotope": "14N", "quadrupole_coupling_size_MHz": 0.719, "highest_NQR_line_MHz": 0.586}, "N3": {"Vzz_1e21_V_per_m2": -1.22, "asymmetry": 0.57, "Vzz_axis": "towards a neighbouring Ta", "isotope": "14N", "quadrupole_coupling_size_MHz": 0.601, "highest_NQR_line_MHz": 0.537}}}, "ground_state": {"method": "r²SCAN", "program": "dft", "energy_above_hull_meV_per_atom": 35, "magnetic_order": "none"}, "notes_on_the_results": {"notes": ["By Löwdin's projections, N1's p orbital along the axis of Vzz holds 1.38 electrons, and the two across it 1.44 each on average; N2's p orbital along the axis of Vzz holds 1.46 electrons, and the two across it 1.40 each on average; N3's p orbital along the axis of Vzz holds 1.46 electrons, and the two across it 1.41 each on average. These counts move charge from anions to cations, so they compare only between sites with like neighbours, and to about 0.03 electron. In our tests an imbalance of under 0.2 electron followed the gradient poorly.", "At Zr and Ta, a coarser mesh of k-points may change the gradient by up to a quarter, or by 0.04 × 10²¹ V/m² where it is small.", "Where the asymmetry is near 1, Vzz's sign and axis say little."]}, "run_times": {"this_property": ["r²SCAN single point with electric field gradients, 2 runs (14 atoms): 9 s (640 k-points) and 16 s (1,176 k-points) on 16 vCPUs (AMD EPYC).", "r²SCAN single point (14 atoms, 640 k-points): 13 s on 16 vCPUs (AMD EPYC).", "Together these used 10 vCPU-minutes."]}}